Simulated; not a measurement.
{"formula": "HfZrO4", "space_group": "P2_1", "property": "surface energy and band edges", "of": {"face": "(1 0 -1)", "termination": "2 O, with O at 0.13 Å beneath it as cut"}, "method": {"name": "r²SCAN on a slab, with HSE06 for the band edges that are marked so", "program": "dft", "known_error": "In our tests on ten faces, ionisation energies were on average 0.4 eV off in HSE06 and 0.8 in r²SCAN, and up to 1.1 and 1.7 too low (MgO), and seven faces' affinities 0.3 and 0.4 eV off on average, and up to 0.9 and 1.2; the surface energy is untested."}, "notes": ["The band edges are the crystal's own, and leave out the face's states in the gap.", "The cut breaks 10.8 Zr–O (2.13 to 2.26 Å) and 5.4 Hf–O (2.03 Å) bonds per nm², for the two new faces together.", "The slab is bare and stoichiometric. A learned potential (PET-OMat) chose its cut and starting positions, from which r²SCAN relaxed it, with its middle held. A reconstruction may have been missed.", "The values leave out spin–orbit coupling.", "The remaining notes are on the crystal's structure and ground state.", "The gap in r²SCAN is typically 20 to 30% too narrow, by our tests."], "caution": "Some of these results are doubtful; see the notes after them.", "values": {"surface_energy_J_per_m2": 1.72, "ionisation_energy_eV": 6.24, "electron_affinity_eV": 1.65, "ionisation_energy_hse06_eV": 6.94, "electron_affinity_hse06_eV": 1.23, "gap_at_face_eV": 4.05, "filled_surface_states_above_valence_top_eV": 0.42, "empty_surface_states_below_conduction_bottom_eV": 0.11, "tensile_surface_stress_averaged_over_directions_N_per_m": -0.7, "outer_atoms_move_out_from_slab_middle_A": {"O": -0.04}}, "structure": {"cell": {"a": 5.051, "b": 5.078, "c": 5.267, "beta": 90.03}, "sites": [["Hf", "2a", 0.2324, 0, 0.032], ["Zr", "2a", 0.2341, 0.5011, 0.4687], ["O", "2a", 0.0367, 0.2498, 0.7327], ["O", "2a", 0.0386, 0.7501, 0.7709], ["O", "2a", 0.428, 0.1387, 0.3662], ["O", "2a", 0.4338, 0.6433, 0.133]], "relaxed_in": "r²SCAN", "starting_structure": "an ordered model of a disordered alloy, made by putting other elements into a structure from the Materials Project or the Crystallography Open Database and relaxing it with the learned potential PET-OMat", "slab": {"atoms": 60, "thickness_A": 18.2, "surface_cell": {"a": 5.08, "b": 7.3, "gamma": 90.0}}}, "ground_state": {"method": "r²SCAN", "program": "dft", "energy_above_hull_meV_per_atom": 19, "magnetic_order": "none"}, "notes_on_the_results": {"notes": ["The surface stress isn't converged with thickness: a thinner slab gives -1.0 N/m."]}, "run_times": {"this_property": ["The learned potential PET-OMat, first guess at the structure, which DFT may not use (12 atoms): 8 s on 4 vCPUs (Intel Xeon).", "The learned potential PET-OMat, screening and relaxations of candidate slabs, 4 runs (at most 128 atoms): from 60 s (1 face) to 7.0 min (12 faces) on 16 vCPUs, summing to 12 min.", "r²SCAN relaxation in a fixed cell, 6 runs (cell with vacuum): from 14 s (24 atoms, 16 k-points, 5 steps) to 1.8 min (96 atoms, 8 k-points, 8 steps) on 16 vCPUs, summing to 5.2 min.", "r²SCAN single point, 6 runs (cell with vacuum): from 17 s (60 atoms, 6 k-points) to 50 s (96 atoms, 8 k-points) on 16 vCPUs, summing to 3.1 min.", "r²SCAN single point, 7 runs: from 13 s (12 atoms, 80 k-points) to 61 s (36 atoms, 12 k-points, cell with vacuum) on 4 vCPUs, summing to 3.0 min.", "r²SCAN single point with band energies, 3 runs (cell with vacuum): from 54 s (36 atoms, 16 k-points, bands at 38 k-points) to 2.2 min (96 atoms, 8 k-points, bands at 18 k-points) on 16 vCPUs (AMD EPYC), summing to 4.2 min.", "r²SCAN single point with band energies, 2 runs (12 atoms, bands at 1 k-point): 8 s (36 k-points) and 11 s (54 k-points) on 4 vCPUs (AMD EPYC).", "HSE06 single point with band energies (12 atoms, 36 k-points, bands at 3 k-points): 19 s on 16 vCPUs (AMD EPYC).", "HSE06 single point, 3 runs (cell with vacuum): from 2.9 min (24 atoms, 9 k-points) to 2.2 h (60 atoms, 6 k-points) on 16 vCPUs (AMD EPYC), summing to 2.3 h.", "Together these used 44 vCPU-hours.", "These runs were for 3 cuts of its faces together."]}}